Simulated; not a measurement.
{"formula": "GaN", "space_group": "P6_3mc", "property": "core-level shift in X-ray photoemission", "of": {"line": "N 1s", "reference": "TiN, in space group 225"}, "method": {"name": "r²SCAN without spin–orbit coupling, with a core electron taken out of one atom in a supercell of 72 atoms, and the valence electrons relaxed (ΔSCF). Our own script subtracts the reference crystal's result", "program": "VASP 6.6.1, with our DFT code and pydefect 0.10.1 for a charged supercell's images", "known_error": "In our tests on 31 lines of mostly covalent crystals with a gap and no oxygen or halogen, it missed the measured shifts by 0.3 eV on average, usually too high, and by about 0.9 in diamond, AlN and ZnS, while in ionic oxides most shifts were about 1 eV too high."}, "notes": ["The hole leaves the supercell charged. The screening part includes a correction of +0.40 eV for its periodic images, with the electrons' permittivity of 5.4 to 5.5 that our DFT code gives in r²SCAN.", "Counted from the valence band's top, as the known error's measurements of such crystals are too, a shift tells as much of that top as of the atom's charge. Counted from the Fermi level, as most spectra are, the line would lie higher by up to that top's real distance from the conduction band. The top is r²SCAN's, whose error differs between kinds of state, so a small shift between two crystals with unlike tops may be the functional's.", "A positive shift is a higher binding energy than the reference's. The initial-state part is from the level's depth in the ground state, and the screening part is positive where the hole is screened less well than in the reference. Satellites, vibrations and surfaces are left out.", "The level's depth is from the crystal's own cell, and the screening part from two runs of the supercell with the same settings, with the hole and without. There the hole's atom is a species of its own, and the others may have softer PAW files.", "The reference was calculated at its measured structure.", "The remaining notes are on the crystal's structure and ground state.", "The gap in r²SCAN is typically 20 to 30% too narrow, by our tests."], "values": {"binding_energy_from_the_valence_band_top_eV": 395.7, "binding_energy_shift_eV": -1.47, "initial_state_part_eV": -2.37, "screening_part_eV": 0.9, "counted_from": "the valence band's top", "reference_counted_from": "the Fermi level"}, "structure": {"cell": {"a": 3.183, "c": 5.183}, "sites": [["Ga", "2b", "1/3", "2/3", 0], ["N", "2b", "1/3", "2/3", 0.3768]], "relaxed_in": "r²SCAN", "starting_structure": "a calculated one from the Materials Project"}, "measured": ["The measured binding energy of the core level of its N atoms is 395.4 eV, for the 1s line, counted from the valence band's top, by x-ray and ultraviolet photoemission, on a film (King et al., Journal of Electronic Materials, 1999)."], "ground_state": {"method": "r²SCAN", "program": "our DFT code", "energy_above_hull_meV_per_atom": 0, "magnetic_order": "none"}, "run_times": {"this_property": ["Our DFT code, r²SCAN DFPT permittivity and Born charges with their ground state (4 atoms, 486 k-points, 486-point k-mesh for the density and further k-points of its own for the field's response): 10 s on 4 vCPUs (AMD EPYC).", "pydefect, image-charge correction: 1 s on 4 vCPUs (AMD EPYC).", "Its runs, timed or not, include those on its reference."]}}